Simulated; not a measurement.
{"formula": "Rb2Ag2NpTe4", "space_group": "C2/m", "property": "refractive index and optical absorption", "method": {"name": "r²SCAN+rVV10 by independent particles, moved to HSE06's gap, without excitons, local fields, phonons or spin–orbit coupling", "program": "dft", "known_error": "We have no test on magnets, and in our tests on 54 other crystals with direct gaps over 1.2 eV, it missed the refractive index measured below the gap by 3% on average."}, "notes": ["In a magnet one shift for all transitions is crude, and those within an ion's own shell, which colour many such crystals, are missing. With Np, spin–orbit coupling could lower the edge by anything from almost nothing to about 1.2 eV, and no value from this spectrum is corrected for that. If p, d or f levels of Np and Te form a band edge, spin–orbit coupling mixes them, which can brighten a weak or forbidden transition, though not one that parity forbids, and can shrink the spread between polarisations. r²SCAN+rVV10 misplaces the f levels of Np, so the transitions from or to them are unreliable.", "Spin–orbit coupling, which is left out, splits a partly filled f shell, and may change the gap and this spectrum markedly.", "The onsets share the error of HSE06's gap. We have no test on such magnets, and in our tests on four magnetic dioxides of actinides HSE06 missed the measured gap by 0.3 eV on average.", "The remaining notes are on the crystal's structure and ground state.", "A partly filled 5f shell has several states in r²SCAN, and a calculation can end in one that is up to 0.1 eV per atom above the lowest, with another gap and another ranking of the magnetic orders.", "The ground state's moments on neptunium are the spins alone, without the orbital moments that spin–orbit coupling brings. The real moments on neptunium, and their order, may be quite different, or they may vanish.", "r²SCAN+rVV10 can choose the wrong magnetic order, or give one to a crystal that really has none."], "caution": "The crystal's structure or ground state is in some doubt; see the notes after the results.", "values": {"refractive_index_at_long_wavelengths": 2.82, "electronic_permittivity": 7.93, "refractive_index_at_589_nm": 2.58, "refractive_index_at_589_nm_by_polarisation": {"at 11° from a": 2.41, "at 20° from b": 2.64, "at 22° from c": 2.71}, "birefringence_at_long_wavelengths": 0.452, "birefringence_at_589_nm": 0.301, "abbe_number": null, "onset_of_direct_absorption_at_1_per_μm_eV": 1.09, "onset_above_band_gap_eV": 0.42, "onset_of_direct_absorption_at_10_per_μm_eV": 1.71, "direct_absorption_at_589_nm_per_μm": 11, "efficiency_of_an_ideal_solar_cell_0.5_μm_thick_by_direct_absorption_percent": 17.0}, "structure": {"cell": {"a": 16.308, "b": 4.492, "c": 8.615, "beta": 109.71}, "sites": [["Rb", "4i", 0.1335, 0, 0.571], ["Ag", "4i", 0.3156, 0, 0.0138], ["Np", "2a", 0, 0, 0], ["Te", "4i", 0.1951, 0, 0.1942], ["Te", "4i", 0.4866, 0, 0.2382]], "relaxed_in": "r²SCAN+rVV10", "starting_structure": "a calculated one from the Alexandria database"}, "ground_state": {"method": "r²SCAN+rVV10", "program": "dft", "energy_above_hull_meV_per_atom": 0, "magnetic_order": "antiferromagnetic"}, "notes_on_the_results": {"notes": ["Every transition is moved up by 0.41 eV, which makes the least direct gap 0.87 eV, as in HSE06. The band gap in HSE06 is 0.67 eV, and without phonons nothing is absorbed between the two.", "The transition across r²SCAN+rVV10's least direct gap is weak: its Kane energy 2|p|²/m is 0.01 eV, as a mean over polarisations. The first transition at that point whose mean Kane energy is 1 eV or more lies 2.45 eV higher.", "Some polarisation reaches 1 per μm at 0.96 eV, and at 1.36 eV all of them do, a spread of 0.40 eV. The first polarisation lies at 19° from b and the last nearly perpendicular to the ab plane, 89° apart. In between, the strongest absorption falls back to 0.89 per μm, at 1.06 eV.", "Up to 8 eV, the mean ε₂, smoothed by 0.1 eV, has peaks of 4.1 at 1.8 eV, 6.8 at 3.3 eV and 8.0 at 5.7 eV.", "Light of 589 nm lies above the direct gap, so the index there is the real part of a complex one, which we haven't tested and which can change fast with the wavelength. The mean index doesn't rise from 656 nm to 486, where it is 2.81 and 2.79, so it has no Abbe number.", "Sunlight (AM1.5G) offers 61.1 mA/cm² above the band gap of 0.67 eV, of which a film 500 nm thick on a mirror, with no reflection at its front, absorbs 47.1 by direct transitions. With only the radiative loss of a perfect absorber with that gap, a film's efficiency would be 17.0%.", "The remaining notes are on the crystal's structure and ground state.", "The ground state's band edges weren't searched for again with spin–orbit coupling, so its gap with that may be too wide.", "In r²SCAN+rVV10, a gap as narrow as this crystal's is often half the real one, or less."]}, "run_times": {"this_property": ["HSE06 single point with band energies, 2 runs (18 atoms, 18 k-points, bands at 7 k-points, spin-polarised): 14 min to 1.8 h each on 32 vCPUs.", "PBEsol+U single point, with its SCF unconverged (18 atoms, 8 k-points, spin-polarised): 15 min on 4 vCPUs (Intel Xeon).", "PBEsol+U single point, 2 runs (18 atoms, 8 k-points, spin-polarised): 29 s to 16 min each on 4 vCPUs (Intel Xeon).", "PBEsol+U search for the lowest filling of the orbitals (18 atoms, 8 k-points, spin-polarised, light settings): 5.9 min on 4 vCPUs (Intel Xeon).", "r²SCAN+rVV10 single point with independent-particle optics, with its SCF unconverged, 3 runs (18 atoms, 80 k-points, spin-polarised): from 12 min to 13 min (both of those: 1 k-point for the optics, 48 empty bands) on 16 vCPUs, summing to 38 min.", "r²SCAN+rVV10 single point with independent-particle optics, 2 runs (18 atoms, 80 k-points, spin-polarised): 13 min (1 k-point for the optics, 48 empty bands) and 22 min (126 empty bands, k·p interpolation between the k-points) on 32 vCPUs.", "Together these used 95 vCPU-hours."]}}